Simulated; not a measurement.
{"step": "TaBr5* → TaBr4* + Br*", "covered_by": "Cl*, 12 in the cell, or 7.9 a nm²", "face": "TaSi₂(10-12)", "about": "Part of a network of reactions for the thermal atomic layer deposition of TaSi2 on itself. The slab was cut from the crystal at rev-vdW-DF2's lattice (a = 4.800, c = 6.586 Å), and is 7.6 Å thick, with its lowest 52% of atoms held and Si outermost. In rev-vdW-DF2 it had the lowest surface energy of 24 endings of 6 low-index faces that aren't polar, each in its smallest cell, at chemical potentials midway between those of the film's equilibria with its two neighbouring solids. In rev-vdW-DF2's tests of this slab with Cl, CO and an adatom, a finer k-mesh than the energies' moved an energy of adsorption by up to 0.009 eV (0.6%), a wider cell (where the site was the same) by 0.01 eV (0.7%), and more held layers by 0.06 eV (3.8%), where the percentages are of those energies' mean size.", "method": "Plane-wave PAW DFT in our DFT code. rev-vdW-DF2 made the structures and vibrations, from starts that learned potentials proposed, and r²SCAN+rVV10, optB88-vdW and RPBE are single points on those structures. optB88-vdW is close kin to rev-vdW-DF2, so their agreement shows little. RPBE has no dispersion, so it binds large fragments too weakly, to the slab and to each other. A star marks what is adsorbed. Energies are electronic, with no zero-point energy unless they say so. PET-MAD ran with D3 dispersion. The slab is Ta27Si60, with its lowest 45 atoms held, in a cell of 1.53 nm² by 27.5 Å, with a dipole correction. Its k-mesh is 2×2 shifted for structures and 3×3 shifted for energies, which are extrapolated from a Gaussian smearing of 0.2 eV. Each energy had a search for lower electronic states. rev-vdW-DF2's also tested for a magnet, and the other methods have spin only where it found one. In a bond or a structure the slab's atoms are marked (s) and the layer's (l), and z is from the slab's highest atom under the layer alone. Atoms count as bonded within 1.22 times the sum of their covalent radii plus 0.1 Å, and hollows of different stacking aren't told apart. Wavenumbers are with the slab held still, so by the reduced mass the stretch of a bond to one of its atoms is too low, by up to about half where that atom is much the lighter. The layer is held still too, so the stretch of a heavy atom's bond to one of its light atoms can be several times too low. The layer's copies are spectators, and whatever the equation names is added to them. Every structure has that same count, which stay whole on the slab but are arranged anew, and its energy is taken against the layer alone, as its own search arranged it, which needn't be the lowest way. What is added can squeeze the spectators into the rest of a small cell, which can cost more than on a wide face at this coverage. Only a metal atom that is added, bare or in a complex, may bond to spectators, and not if one of its ligands is their like. Any other bond to one counts as another species, and so as another step. Whether such a layer would form, or last at a process's temperature, isn't tested here. Each reactant and product is at its lowest found, in a cell of its own with the whole layer. But TaBr5* was sought by landing the free molecule, so a lower form may lie behind a barrier. A path may pass through such a form, and the values still count from the given one.", "the_layer_alone_in_rev-vdW-DF2": {"copies_by_their_bonds": {"Cl to 1 Si and 1 Ta": 6, "Cl to 1 Si": 5, "Cl to 2 Ta": 1}, "it_rebuilds_the_face": "It moves atoms of the slab by up to about 1.3 Å."}, "search": "The learned potential PET-MAD began 18 scans and 40 guesses with the bonds half made, tried tops in 64 further arrangements of the spectators, and refined the lowest. A further search put DFT's top on the clean face among the spectators. DFT tried only the lowest few paths, and a lower one may exist. Moves between sites, of the spectators too, are taken to be faster than the step.", "known_errors": ["Against 15 barriers of small molecules on Ru, Rh, Ir and NiAl, derived from measurements (three are those of functionals that match molecular beams, one of them RPBE), the mean absolute error was 0.41 eV (46% of the mean size) in rev-vdW-DF2, 0.50 (55%) in r²SCAN+rVV10, 0.35 (39%) in optB88-vdW and 0.16 (18%) in RPBE. On average rev-vdW-DF2 put the 7 from the gas 0.56 eV (77%) too low, the 5 splittings on the surface 0.29 eV (31%) too low and the 3 recombinations 0.28 eV (22%) too high. In rev-vdW-DF2, 29 differences between them of over 0.2 eV (0.87 on average) were 58% off, and 86% had the right sign. So rev-vdW-DF2 missed our pass mark (0.2 eV and 25%, with differences under 50% off and 85% right in sign). RPBE met it. Trends between faces are barely tested. No measured case had a halogen, a precursor or a large ligand, or was on Mo or a silicide.", "In all 26 whole reactions that were checked against tabulated enthalpies (of metal halides, carbonyls and RuO₄), all four methods put the way from the gaseous precursor to the film too far uphill, by a mean 1.6 to 1.9 eV a molecule (47% to 57% of the mean size). Their spread doesn't show this error, and how it's shared among the steps is unknown.", "That check is of clean faces. Among spectators only two values were checked, water's binding among O on Ru and CO's barrier to burning among O on Rh (with 0.44 of a layer, against the measured 0.5), and the mean absolute error was 0.18 eV (20% of the mean size) in rev-vdW-DF2, 0.33 (37%) in r²SCAN+rVV10, 0.18 (21%) in optB88-vdW and 0.27 (30%) in RPBE. These are too few for a pass.", "A lower arrangement may exist. A fragment that is no step's reactant has seldom had such a start.", "Of 161 random states and tops on covered faces, a search twice as long from another seed found one lower by over 0.1 eV for 29 (18%), by 1.12 eV at most, and only a higher one for 25. It found one for 1 of the 2 that had none.", "In 14 random cases with no spin in the narrower cells, VASP's r²SCAN+rVV10 gave the saddles' heights over their two ends within 0.008 eV of this program's on average (1.0% of their mean size), and 0.04 eV at worst."], "outcome": "The top is a saddle that was converged on DFT's forces, with a negative curvature along its mode. DFT relaxations from its two sides gave the structures before and after it. Those could stop at 0.05 eV/Å, so either may be a shelf and no true minimum.", "top_above_the_reactants_eV": {"covered": {"r²SCAN+rVV10": 1.27, "optB88-vdW": 1.11, "RPBE": 1.32}, "clean": {"rev-vdW-DF2": 0.18, "r²SCAN+rVV10": 0.21, "optB88-vdW": 0.13, "RPBE": 0.32}}, "top_above_the_free_molecule_eV": {"covered": {"r²SCAN+rVV10": 0.75, "optB88-vdW": 0.45, "RPBE": 1.72, "signs": "agree"}, "clean": {"rev-vdW-DF2": -1.98, "r²SCAN+rVV10": -2.01, "optB88-vdW": -1.86, "RPBE": -0.01}}, "rise_of_the_top_from_the_clean_face_eV": {"r²SCAN+rVV10": 2.76, "optB88-vdW": 2.31, "RPBE": 1.73, "signs": "agree"}, "rates": {"about": "By transition-state theory, at kT/h over the highest in free energy of the top and the two sides, with no tunnelling, diffusion or count of equivalent paths. Where two fragments meet, a constant is per site, and is to be multiplied by both coverages. The adsorbate's atoms vibrate harmonically on a rigid slab, with imaginary modes and those under 50 cm⁻¹ raised to that, which understates the entropy of what is loosely bound. They leave out the layer's own vibrations and the entropy of its arrangements. The products apart have no energy here, so no rise to them is counted.", "°C": [200, 300, 400], "forward": {"rev-vdW-DF2_zero_point_change_to_the_top_eV": -0.01, "rev-vdW-DF2_prefactor_over_the_top_at_300_°C_per_s": "6.5e+12", "log10_rate_constant_per_s": {"rev-vdW-DF2": [0.5, 2.6, 4.2], "r²SCAN+rVV10": [-0.6, 1.7, 3.4], "optB88-vdW": [1.1, 3.2, 4.6], "RPBE": [-1.1, 1.3, 3.0], "range": [2.2, 1.9, 1.6], "range_without_RPBE": [1.7, 1.5, 1.2]}}, "from_the_gas": {"about": "Of an ideal gas that is trapped at every collision, and then either leaves or takes this step, on 15 sites a nm². It assumes a free way to where the path begins, which may be a ready hole in the layer, so the real chance may be orders of magnitude lower.", "collisions_per_site_and_s_at_10_Pa": [3400.0, 3000.0, 2800.0], "log10_chance_per_collision_if_the_way_in_is_free": {"rev-vdW-DF2": [-12.8, -11.3, -10.2], "r²SCAN+rVV10": [-13.3, -11.7, -10.5], "optB88-vdW": [-10.0, -9.0, -8.2], "RPBE": [-23.6, -20.2, -17.8], "range": [13.6, 11.2, 9.6], "range_without_RPBE": [3.3, 2.7, 2.3]}}}, "in_rev-vdW-DF2": {"apart": {"TaBr5*": "it lies clear of the slab"}, "along_the_path": {"before": {"eV_against_the_top_on_the_structures_mesh": -0.54, "parting_Ta1–Br5_Å": 2.52, "bonded": "no bond to the slab"}, "top": {"eV_against_the_top_on_the_structures_mesh": 0.0, "parting_Ta1–Br5_Å": 3.55, "bonded": "Br to 1 Si"}, "after": {"eV_against_the_top_on_the_structures_mesh": -0.06, "parting_Ta1–Br5_Å": 4.54, "bonded": "Br to 1 Si"}}, "at_the_top": {"bonds_to_the_slab_Å": {"Br5–Si(s)": [2.35]}, "own_bonds_Å": {"Ta1–Br2": 2.39, "Ta1–Br3": 2.4, "Ta1–Br4": 2.4, "Ta1–Br6": 2.4}, "bader_charge_e": -0.2, "bader_charges_e": {"Ta1": 1.94, "Br2": -0.37, "Br3": -0.4, "Br4": -0.39, "Br5": -0.59, "Br6": -0.4}, "work_function_eV": {"the_layer_alone": 5.36, "with_it": 4.64}, "moment_of_the_cell_μB": 0.54, "wavenumbers_cm-1": "15i 10 13 19 25 34 54 55 63 67 79 82 87 151 236 271 284 291", "to_the_nearest_spectators_Å": ["Br5–Cl(l) 3.30", "Br5–Cl(l) 3.46", "Br2–Cl(l) 3.47"], "structure_Å": "Ta1 0.00 0.00 4.89; Br2 -2.25 0.21 4.12; Br3 1.36 1.97 5.07; Br4 1.12 -1.86 3.87; Br5 0.17 1.66 1.76; Br6 -0.26 -0.67 7.18; Si(s) 0.37 1.64 -0.58; Cl(l) 2.06 4.14 0.69; Cl(l) -2.09 -0.46 0.23; Cl(l) -4.67 1.42 1.95"}}, "notes": ["TaBr5* is bound differently on the clean face (Ta to 4 Si and 2 Ta; Br to 1 Si (×2); Br to 1 Ta (×2)), so the two faces' values are of unlike states.", "The two faces' tops are bound in unlike ways, so their difference includes a change of path.", "In RPBE the reactant lies above the free molecule at this structure, so barriers and rates from that state mean little there."], "doubts": ["Some of these results are doubtful; see the notes after them."], "notes_on_the_results": {"doubts": ["TaBr5*, with the layer, moves an atom of the slab by about 1.28 Å, so it doesn't simply lie on the face as that was cut.", "In rev-vdW-DF2 1 of 4 starts of TaBr5* on the clean face didn't stay as they were. The lowest of those became TaBr4* + Br*, 0.38 eV above the given state, which may be short-lived.", "The top, with the layer, moves an atom of the slab by about 1.63 Å, so it doesn't simply lie on the face as that was cut."]}, "run_times": ["a search for a fragment's layers with the learned potential PET-MAD (108 atoms): 3,490 s on 16 vCPUs (AMD EPYC).", "anneals by molecular dynamics, and relaxations with a learned potential, and not DFT (99 atoms): 97 s on one shared H100.", "relaxations with a learned potential, and not DFT (99 atoms): 2 s on one shared H100.", "rev-vdW-DF2 relaxation of a slab in our DFT code, 5 runs (99 atoms): 101 to 255 s each on 16 vCPUs (AMD EPYC, Intel Xeon).", "rev-vdW-DF2 single point on a slab in our DFT code, with a search for lower electronic states, 3 runs (99 atoms): 120 to 328 s each on 16 vCPUs (AMD EPYC, Intel Xeon).", "a search for a fragment's poses with the learned potential PET-MAD (93 atoms): 1,384 s on 16 vCPUs (AMD EPYC).", "a search for a step's saddles with the learned potential PET-MAD, 3 runs (93 to 105 atoms): 1,050 to 1,221 s each on 16 vCPUs (AMD EPYC, Intel Xeon).", "a search for a fragment's poses among spectators with the learned potential PET-MAD (105 atoms): 1,675 s on 16 vCPUs (Intel Xeon).", "rev-vdW-DF2 search for a saddle and its ends in our DFT code, with the learned potential PET-MAD choosing the steps, 2 runs (105 atoms): 821 to 5,524 s each on 16 vCPUs (AMD EPYC, Intel Xeon).", "r²SCAN+rVV10 single point on a slab in our DFT code, with a search for lower electronic states (99 atoms): 391 s on 16 vCPUs (Intel Xeon).", "optB88-vdW single point on a slab in our DFT code, with a search for lower electronic states (99 atoms): 103 s on 16 vCPUs (Intel Xeon).", "RPBE single point on a slab in our DFT code, with a search for lower electronic states (99 atoms): 88 s on 16 vCPUs (Intel Xeon).", "rev-vdW-DF2 single point on a slab in our DFT code, with a search for lower electronic states (105 atoms): 384 s on 32 vCPUs (Intel Xeon).", "r²SCAN+rVV10 single point on a slab in our DFT code, with a search for lower electronic states (105 atoms): 345 s on 32 vCPUs (AMD EPYC).", "optB88-vdW single point on a slab in our DFT code, with a search for lower electronic states (105 atoms): 268 s on 32 vCPUs (Intel Xeon).", "RPBE single point on a slab in our DFT code, with a search for lower electronic states (105 atoms): 260 s on 32 vCPUs (Intel Xeon).", "rev-vdW-DF2 force constants of an adsorbate by finite differences in our DFT code (105 atoms): 2,111 s on 16 vCPUs (Intel Xeon)."]}